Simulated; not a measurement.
{"formula": "Rb2PbNpBr8", "space_group": "P2/m", "property": "Mössbauer parameters", "of": {"nucleus": "237Np"}, "method": {"name": "r²SCAN", "program": "dft", "known_error": "In our tests its isomer shifts missed 6 measured ones by 6 mm/s on average, of a range of 92."}, "notes": ["The parameters are for atoms at rest. They are calculated with harder PAW data than usual. Velocities are for the γ ray of 59.54 keV. They are calculated without the U, on the structure and in the magnetic order that r²SCAN+U gave. The coupling is eQVzz, for the ground level's tabulated quadrupole moment Q of +3886 mb (Stone, IAEA, INDC(NDS)-0833, 2021).", "The isomer shift is against NpAl₂, from the density at the nucleus by a straight line that is fitted to the measured shifts of 6 sites. So few sites, of which only one is in a metal, make the known error itself unsure. The one of Np(VI) was missed by 16 mm/s when it was left out of the fit. We haven't compared this nucleus's calculated couplings with measured ones.", "Spin–orbit coupling is left out, which can move the gradients at and beside Pb and Np. In our tests it moved some heavy elements' by next to nothing, and Bi's in Bi₂Se₃ by over half.", "The gradients are those of the magnetic state, whose order, uneven filling of the orbitals or slight distortion can give a site a gradient or an asymmetry that the structure's symmetry forbids.", "The remaining notes are on the crystal's structure and ground state.", "The ground state's moments on neptunium are the spins alone, without the orbital moments that spin–orbit coupling brings. The real moments on neptunium, and their order, may be quite different, or they may vanish.", "r²SCAN+U can choose the wrong magnetic order, or give one to a crystal that really has none."], "caution": "The crystal's structure or ground state is in some doubt; see the notes after the results.", "values": {"sites": {"Np": {"isomer_shift_mm_per_s": -1, "quadrupole_coupling_mm_per_s": null}}}, "structure": {"cell": {"a": 6.722, "b": 9.106, "c": 8.133, "beta": 90.08}, "sites": [["Rb", "2i", 0, 0.2489, 0], ["Pb", "1g", 0.5, 0, 0.5], ["Np", "1h", 0.5, 0.5, 0.5], ["Br", "2m", 0.2657, 0, 0.198], ["Br", "2n", 0.2926, 0.5, 0.2082], ["Br", "4o", 0.2578, 0.2756, 0.6219]], "relaxed_in": "r²SCAN+U (U = 1 eV on Np)", "starting_structure": "a calculated one from the Alexandria database"}, "ground_state": {"method": "r²SCAN+U", "program": "dft", "energy_above_hull_meV_per_atom": 78, "magnetic_order": "ferromagnetic", "kind_of_order_is_decided_in_this_method": false}, "notes_on_the_results": {"notes": ["At Np the calculation gives a quadrupole coupling eQVzz of +21.85 mm/s, from Vzz = +11.2 at 85° to its shortest bond (to Br) and η = 0.08, with Vzz in 10²¹ V/m².", "No quadrupole coupling is given as a value, since the f shell may be partly filled, and this calculation can't be relied on for which of its orbitals are filled.", "No hyperfine field is given, since at Np it usually comes mostly from the 5f electrons' orbital moment, which needs spin–orbit coupling.", "The remaining notes are on the crystal's structure and ground state.", "The magnetic order is undecided, since the lowest states are too close to rank with confidence.", "The electrons with a U may settle in several states, and this is the lowest that a search found in this cell."]}, "run_times": {"this_property": ["r²SCAN single point (12 atoms, 24 k-points, spin-polarised): 78 s on 4 vCPUs (Intel Xeon).", "r²SCAN single point (12 atoms, 72 k-points, spin-polarised): 56 s on 16 vCPUs (Intel Xeon).", "r²SCAN single point with electric field gradients (12 atoms, 72 k-points, spin-polarised, 800 eV cutoff): 1.7 min on 16 vCPUs (Intel Xeon).", "Together these used 47 vCPU-minutes."]}}